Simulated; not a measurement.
{"formula": "Ca3InO", "space_group": "P6_3/mmc", "property": "Bader charges", "method": {"name": "r²SCAN, with Bader's analysis of the density", "program": "our DFT code", "known_error": "In our tests on over 100 crystals, our DFT code's and VASP's mean charges of an element differed by 0.01 e in the median, and by about 0.3 e at most, in perchlorates, where our DFT code's match a calculation with all the electrons."}, "notes": ["A Bader charge is not an oxidation state: in a salt it's usually smaller, and in an alloy it also counts how the atoms share the space.", "Our own script averages the atoms' charges, and gives any maximum of the density on a bond between two like atoms of a non-metal or metalloid to those atoms.", "Electrons between the atoms, as in an electride, count as an atom's unless the density has a maximum there.", "The remaining notes are on the crystal's structure and ground state.", "r²SCAN can give a metal moments that are too large, or that the real one lacks, and can choose the wrong order."], "structure": {"cell": {"a": 6.906, "c": 5.792}, "sites": [["Ca", "6h", 0.8422, 0.6844, 0.25], ["In", "2c", "1/3", "2/3", 0.25], ["O", "2a", 0, 0, 0]], "relaxed_in": "r²SCAN", "starting_structure": "a calculated one from the Alexandria database"}, "values": {"mean_charges_e": {"Ca": 1.34, "In": -2.47, "O": -1.54}, "mean_basin_volumes_Å3": {"Ca": 15.4, "In": 58.1, "O": 15.3}}, "ground_state": {"method": "r²SCAN", "program": "our DFT code", "energy_above_hull_meV_per_atom": 22, "magnetic_order": "ferromagnetic"}, "notes_on_the_results": {"notes": ["The remaining notes are on the crystal's structure and ground state.", "The crystal lies 22 meV per atom above another structure of this formula, one from Alexandria in space group Pm-3m."]}, "run_times": {"this_property": ["Our DFT code, r²SCAN single point with Bader charges (10 atoms, 576 k-points, spin-polarised): 27 s on 16 vCPUs (AMD EPYC)."]}}